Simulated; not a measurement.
{"conductor": "Mo (bcc)", "boundary": "Σ13 (431)[-111] symmetric tilt boundary", "disorientation_deg": 27.8, "series": ["The resistance of grain boundaries in Mo (bcc): symmetric tilt about [-111]", "The resistance of the Σ13 (431)[-111] symmetric tilt boundary in cubic conductors"], "method": "Landauer transmission at zero bias between two semi-infinite perfect crystals, from plane-wave PAW DFT in our DFT code, in r²SCAN, PBEsol and LAK (the meta-GGA of Lebeda, Aschebrock and Kümmel), all on one structure. The junction's potential comes from a slab of 78 atoms, with about 15 Å or more of each crystal, k-points that span 38 Å or more, a Gaussian smearing of 0.1 eV and no search for lower electronic states. The program then solved that slab again with Fermi–Dirac occupations at 300 K, on k-points that it chose for an error of 1% in the resistance (162 inequivalent ones in r²SCAN, where the table of runs counts the first run's). Each crystal's potential comes from a bulk run of its own. The plane waves fade out smoothly around 450 eV in r²SCAN, 300 eV in PBEsol and 570 eV in LAK. The conductance per area, G, is averaged over the electrons' energies at 300 K, with the atoms at rest, and is summed over 1,182 inequivalent k-points in r²SCAN, which the program refined. With G₁ and G₂ the perfect crystals' ballistic conductances, the specific resistance is 1/G − (1/G₁ + 1/G₂)/2, a formula that takes the arriving electrons' directions to be randomised. 1 fΩ m² is 10⁻¹⁵ Ω m².", "structure_found_by": "The clean boundary is flat, ordered and at 0 K. 2,399 trials on interatomic potentials, ranked by the learned potential PET-MAD, proposed its forms. r²SCAN relaxed the best in a periodic bicrystal, whose boundaries are about 13 Å apart, and this is the lowest that ended soundly, or the simplest that ties with it. It was then set between two perfect crystals at r²SCAN's lattice, which were held at the offset of that bicrystal's grains, and r²SCAN relaxed the 19 Å between them again, in a slab with about 7 Å or more of each.", "tests": "On 15 ordered grain boundaries in 11 conductors, 25 Å of each crystal in the slab changed the resistance by at most 0.5%. Relaxing a region about 10 Å thicker around each of those boundaries changed its resistance by at most 2%. As a second code, SIESTA with TBtrans repeated 200 of our smaller ordered boundaries in PBEsol, on the same structures and by the same formula. Of those, 95 had a guest, and 183 were drawn at random. It gave no result on 2 more. Our DFT code's whole resistance differed from SIESTA's by a median 1.3%, and by at most 20%.", "lab_check": "This method missed its lab check. As a share of what measured polycrystals show for each boundary crossed, which is itself uncertain by up to twofold, the median resistance of clean coincidence boundaries was about 90% in Al, 20% in Cu and 20% in Ni. Against less certain measurements it was about 50% in Au and 80% in Mo. Aluminium's coherent twin resisted 9 times as much as in its one measurement, in each of two programs. Earlier studies by this method missed too, as real boundaries in bulk metals resisted more than the calculated ones.", "doubts": ["Some of these results are doubtful; see the notes after them."], "results": {"r²SCAN": {"specific_resistance_fOhm_m2": 0.805, "conductance_per_fOhm_m2": 0.6055, "perfect_crystal's_ballistic_conductance_per_fOhm_m2": 1.18, "percent_of_channels_reflected": 48.7, "program's_estimate_of_the_k_sum's_error_in_the_conductance_percent": 0.7}, "PBEsol": {"specific_resistance_fOhm_m2": 0.766, "conductance_per_fOhm_m2": 0.6316, "perfect_crystal's_ballistic_conductance_per_fOhm_m2": 1.22, "percent_of_channels_reflected": 48.4, "program's_estimate_of_the_k_sum's_error_in_the_conductance_percent": 0.7}, "LAK": {"specific_resistance_fOhm_m2": 0.855, "conductance_per_fOhm_m2": 0.5764, "perfect_crystal's_ballistic_conductance_per_fOhm_m2": 1.14, "percent_of_channels_reflected": 49.3, "program's_estimate_of_the_k_sum's_error_in_the_conductance_percent": 0.7}}, "range_across_methods_as_percent_of_their_mean": 11.0, "resistivity_that_one_such_boundary_across_a_line_every_10_nm_would_add_uOhm_cm": {"r²SCAN": 8.05, "PBEsol": 7.66, "LAK": 8.55}, "copper_calculated_likewise": {"boundary": "Σ5 (210)[001] symmetric tilt boundary", "specific_resistance_fOhm_m2": {"r²SCAN": 0.142, "PBEsol": 0.14, "LAK": 0.146}, "this_boundary's_over_that": {"r²SCAN": 5.7, "PBEsol": 5.5, "LAK": 5.9}}, "the_boundary": {"about": "In r²SCAN, for the clean boundary in the periodic bicrystal. A bond joins atoms within 3.8 Å. An atom is disturbed if its neighbours lie, as a root mean square, over a tenth of the shortest bond from their places in either grain.", "lattice_constants_A": [3.151, 3.151, 3.151], "energy_J_m2": 1.931, "excess_volume_A3_per_A2": 0.25, "repeat's_area_A2": 25.3, "the_boundary's_plane_is": "a glide plane", "disturbed_atoms_per_nm2": 31.6, "net_bonds_missing_per_nm2": 7.9, "shortest_distances_A": {"bicrystal": {"Mo–Mo": 2.49}, "bulk": {"Mo–Mo": 2.73}}}, "its_electrons": {"method": "r²SCAN", "percent_reflected_at_0.15_eV_below_the_Fermi_level_at_it_and_0.15_eV_above": [48, 49, 50], "least_and_most_Bader_charge_e": {"between_the_crystals": {"Mo": [-0.18, 0.11]}, "in_the_lower_crystal": {"Mo": 0.01}}}, "structure": {"repeat_in_the_plane_A": [[2.7287, 0.0, 0.0], [0.9096, 9.2756, 0.0]], "lower_crystal": {"fills_the_heights_below_A": 3.213, "vectors_A": [[2.7287, 0.0, 0.0], [0.9096, 9.2756, 0.0], [-0.9096, 2.4973, 0.6179]], "atoms_A": [["Mo", 2.501, 5.708, 5.994]]}, "atoms_between_A": [["Mo", 1.599, 4.993, 3.52], ["Mo", 3.402, 7.491, 4.146], ["Mo", 1.588, 0.704, 4.755], ["Mo", 0.676, 3.201, 5.37], ["Mo", 2.498, 5.704, 5.982], ["Mo", 1.577, 8.21, 6.63], ["Mo", 2.516, 1.418, 7.224], ["Mo", 1.598, 3.924, 7.829], ["Mo", 0.677, 6.435, 8.449], ["Mo", 2.483, 8.937, 9.147], ["Mo", 0.717, 2.117, 9.66], ["Mo", 2.523, 4.668, 10.274], ["Mo", 1.489, 7.072, 10.894], ["Mo", 2.5, 0.423, 11.7], ["Mo", 1.733, 2.972, 11.984], ["Mo", 2.188, 7.609, 13.227], ["Mo", 2.955, 5.061, 13.511], ["Mo", 1.035, 2.435, 14.317], ["Mo", 2.069, 0.03, 14.937], ["Mo", 1.172, 6.755, 15.551], ["Mo", 2.028, 4.299, 16.064], ["Mo", 0.223, 1.797, 16.762], ["Mo", 2.053, 8.562, 17.382], ["Mo", 2.97, 6.055, 17.987], ["Mo", 1.122, 3.572, 18.581], ["Mo", 2.043, 1.067, 19.229], ["Mo", 1.131, 7.839, 19.841], ["Mo", 2.043, 5.341, 20.456], ["Mo", 2.947, 2.853, 21.065], ["Mo", 1.144, 0.356, 21.691]], "upper_crystal": {"fills_the_heights_above_A": 21.998, "vectors_A": [[-2.7287, 0.0, 0.0], [-0.9096, -9.2756, 0.0], [0.9096, -2.4973, 0.6179]], "atoms_A": [["Mo", 1.137, 3.568, 18.599]]}}, "notes_on_the_results": {"doubts": ["In the transmission's longer slab r²SCAN leaves a force of 0.11 eV/Å on a relaxed atom."]}, "run_times": ["r²SCAN relaxation between two leads, in our DFT code (52 atoms): 11 s on one H200.", "r²SCAN transmission in our DFT code (78 atoms): 178 s on one H200.", "PBEsol transmission in our DFT code (78 atoms): 126 s on one H200.", "LAK transmission in our DFT code (78 atoms): 209 s on one H200."]}